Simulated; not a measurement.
{"formula": "TlSbTeSe", "space_group": "R3m", "property": "electric field gradients and quadrupole couplings", "method": {"name": "r²SCAN+rVV10", "program": "dft", "known_error": "These runs use's own PAW data, which differ from the ground state's."}, "notes": ["The gradients are for atoms at rest. Vzz is the tensor's principal value of largest size. A coupling is the size of eQVzz/h, for the isotope's tabulated quadrupole moment Q (Stone, IAEA, INDC(NDS)-0833, 2021).", "Spin–orbit coupling is left out, which can move the gradients at and beside Tl, Sb and Te. In our tests it moved some heavy elements' by next to nothing, and Bi's in Bi₂Se₃ by over half.", "We haven't compared a gradient at Tl with measurement, so the known error doesn't cover it.", "The remaining notes are on the crystal's structure and ground state.", "Without spin–orbit coupling, a narrow gap in r²SCAN+rVV10 of a compound of Sb, Te, Hg or Tl can be too wide as well as too narrow.", "With spin–orbit coupling a gap in r²SCAN+rVV10 is usually too narrow, so it needn't be nearer the real one than the gap without."], "structure": {"cell": {"a": 4.296, "c": 23.159}, "sites": [["Tl", "3a", 0, 0, 0], ["Sb", "3a", 0, 0, 0.4853], ["Te", "3a", 0, 0, 0.2274], ["Se", "3a", 0, 0, 0.75]], "relaxed_in": "r²SCAN+rVV10", "starting_structure": "a calculated one from the Open Quantum Materials Database"}, "values": {"sites": {"Tl": {"Vzz_1e21_V_per_m2": -6.02, "asymmetry": 0.0}, "Sb": {"Vzz_1e21_V_per_m2": -1.04, "asymmetry": 0.0, "Vzz_axis": "along c", "isotope": "121Sb", "quadrupole_coupling_size_MHz": 13.7, "highest_NQR_line_MHz": 4.11}, "Te": {"Vzz_1e21_V_per_m2": 0.58, "asymmetry": 0.0}, "Se": {"Vzz_1e21_V_per_m2": -2.53, "asymmetry": 0.0}}}, "ground_state": {"method": "r²SCAN+rVV10", "program": "dft", "energy_above_hull_meV_per_atom": 5, "magnetic_order": "none"}, "notes_on_the_results": {"notes": ["By Löwdin's projections in the DFT code, Sb's p orbital along the axis of Vzz holds 0.85 electrons, and the two across it 0.86 each on average. These counts move charge from anions to cations, so they compare only between sites with like neighbours, and to about 0.03 electron. In our tests an imbalance of under 0.2 electron followed the gradient poorly."]}, "run_times": {"this_property": ["r²SCAN+rVV10 single point with electric field gradients (4 atoms, 8,788 k-points): 3.6 min on 4 vCPUs (Intel Xeon).", "r²SCAN+rVV10 single point with electric field gradients on a coarser k-mesh as a check (4 atoms, 4,000 k-points): 99 s on 4 vCPUs (Intel Xeon).", "r²SCAN+rVV10 single point (4 atoms, 392 k-points): 13 s on 4 vCPUs (Intel Xeon).", "Together these used 22 vCPU-minutes."]}}